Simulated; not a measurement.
{"formula": "BaGe4O9", "space_group": "P321", "property": "point defect", "of": {"defect": "O vacancy", "site": ["O", "6g", 0.2502, 0.5137, 0.3256]}, "method": {"name": "DD-RSH-CAM supercell at one k-point, with the atoms relaxed from where r²SCAN left them after a search in PBEsol, and corrected for its size, with r²SCAN's changes of energy in a larger supercell of 168 atoms", "program": "VASP 6.6.1, with our DFT code for the band gap and the permittivities, and pydefect 0.10.1 for the correction", "known_error": "Seven anion vacancies' levels were 0.2 eV from measured ones on average; those tests had no larger supercell and no relaxation in the hybrid."}, "notes": ["An element's sites are numbered in the order in which the structure lists them.", "In our tests on nine oxides of Zn, Cd or main-group metals, DD-RSH-CAM's gap was always wider than the measured one, by 0.7 eV on average. So this gap may be too wide, and levels may lie nearer one edge or both than is given.", "The remaining notes are on the crystal's structure and ground state.", "The gap in r²SCAN is typically 20 to 30% too narrow, by our tests."], "caution": "Some of these results are doubtful; see the notes after them.", "values": {"host_band_gap_eV": 7.51, "stable_charges": [2, 0], "further_charges_may_be_stable": true, "transition_levels": [{"charges": "+2/0", "above_valence_band_eV": 4.38, "below_conduction_band_eV": 3.12}]}, "structure": {"cell": {"a": 11.649, "c": 4.755}, "sites": [["Ba", "3e", 0.332, 0, 0], ["Ge", "1a", 0, 0, 0], ["Ge", "2d", "1/3", "2/3", 0.1011], ["Ge", "3f", 0.821, 0, 0.5], ["Ge", "6g", 0.1498, 0.6625, 0.5916], ["O", "3f", 0.5179, 0, 0.5], ["O", "6g", 0.0636, 0.1518, 0.2352], ["O", "6g", 0.1115, 0.7868, 0.6916], ["O", "6g", 0.182, 0.5885, 0.8752], ["O", "6g", 0.2502, 0.5137, 0.3256]], "relaxed_in": "r²SCAN", "starting_structure": "a calculated one from the Materials Project"}, "ground_state": {"method": "r²SCAN", "program": "our DFT code", "energy_above_hull_meV_per_atom": 0, "magnetic_order": "none"}, "notes_on_the_results": {"notes": ["The perfect crystal gains by a distortion that a defect or a carrier set off in another calculation, so it is probably unstable at 0 K, and these numbers are for the undistorted form.", "Charges from +2 to 0 were calculated, in a supercell of 84 atoms whose images lie 9.5 Å apart. There, at one mean-value k-point, away from Γ, VASP relaxed 27 defect structures with PBEsol, and then, with r²SCAN, the best at each charge that the defect held. A relaxation stops, often at its first step in the second functional, once it is predicted to gain under 4 meV more in the first or 8 meV in the second, and that gain is counted. One that runs out of steps may have up to 50 meV left. The size correction (after Kumagai and Oba) uses a static permittivity of 9.8 to 12.0 by axis. Each of three sites of O had its own search through the charges. The numbers here are for the site O5, on which the defect costs least in r²SCAN, to within 0.1 eV, in mid-gap. Of the five sites that O has, only three were calculated.", "VASP then relaxed the perfect cell and three of the defect's structures in DD-RSH-CAM, on the same lattice. The perfect cell's atoms moved by up to 0.11 Å, which gained 1.64 eV, and the defect's structures were given the same moves beforehand. The valence-band top is the perfect cell's highest level, moved by r²SCAN's step from its k-point to the true top. The gap of 7.51 eV is DD-RSH-CAM's by our DFT code on r²SCAN's structure, plus the 0.23 eV by which relaxing widened it at the cell's k-point. DD-RSH-CAM's share of exact exchange falls from 100% at short range to 31% at long range, which is the inverse of the crystal's electronic permittivity, and is half way between at 0.3 Å.", "With r²SCAN, VASP also relaxed the states that are stable or nearly so in a larger supercell, of 168 atoms whose images lie 12.6 Å apart, and corrected them likewise. That changed their energies by +0.20 eV at +2, +0.02 eV at +1 and +0.02 eV at 0. DD-RSH-CAM wasn't run in that cell, and its energies at those charges are given the same changes.", "As the Fermi level rises through the gap, the defect's charge goes from +2 to 0. (+2/0) lies 4.38 eV above the valence-band top and 3.12 eV below the conduction-band bottom. It takes more than one electron at once (negative U), and there the charge +1 lies 0.16 eV higher.", "Counting from the valence-band top, the study from r²SCAN's energies, in HSE06's gap of 5.2 eV, has (+2/0) at 2.74 eV. That puts (+2/0) 2.46 eV below HSE06's conduction-band bottom.", "At a charge of +2, its 2 nearest Ge (at first 1.71 to 1.85 Å away) move about 0.15 Å outwards. At a charge of 0, its 2 nearest Ge (at first 1.71 to 1.85 Å away) move by up to 0.3 Å inwards.", "The defect's own relaxation in DD-RSH-CAM gained 0.42 eV at +2, 0.16 eV at +1 and 0.08 eV at 0.", "The following capture's numbers are only for information, and aren't settled, since one of its two states isn't counted as stable. At a charge of 0 the defect can capture a hole from the valence-band top, which frees 4.22 eV. The atoms then move, by 5.1 amu^½ Å in mass-weighted distance, and give 1.84 eV to phonons, so the emission peaks at 2.38 eV. Of that relaxation, 0.41 eV is the correction for the cell's size, mostly for the ions' polarisation beyond it. The motion and its forces are only those within the cell. By the forces that set off that motion, the phonons' mean energy is 55 meV, and so the Huang–Rhys factor is 33. That makes the band 0.75 eV wide at half its height in the cold, and 0.84 eV at 300 K. The two states' parabolas cross 0.77 eV up, which is the classical barrier to capture without light. Any error in DD-RSH-CAM's gap passes into these energies. This capture is at the level (+1/0), 4.22 eV above the valence-band top and 3.29 eV below the conduction-band bottom. That isn't among the levels above, since the state at a charge of +1 misses being stable by 0.16 eV where it comes nearest. In that state, with one unpaired electron and 47% of the atoms' spin on one Ge, its 2 nearest Ge (at first 1.71 to 1.85 Å away) move about 0.1 Å outwards.", "No run was made at a negative charge, since the search stops where PBEsol shows no level of the defect's own for more electrons, so such a state isn't ruled out.", "The levels on the other sites are only for information, and are from r²SCAN's energies in the first supercell, counted from HSE06's valence-band top. On O4 it costs 0.17 eV more in mid-gap, and has (+2/0) at 2.78 eV. On O3 it costs 0.14 eV more in mid-gap, and has (+2/0) at 2.85 eV; (0/−2) at 4.43 eV. Another site is within 0.1 eV of the cheapest somewhere in the gap, and its acceptor level may differ from the reported site's by over 0.25 eV, so the real crystal may have both sites' levels."]}, "run_times": {"this_property": ["Our DFT code, r²SCAN DFPT permittivity and Born charges with their ground state (42 atoms, 20 k-points, further k-points of its own for the field's response): 69 s on 16 vCPUs (AMD EPYC).", "Our DFT code, RPA@r²SCAN dielectric matrix at one q-point with its ground state (42 atoms, 2 k-points, 2,331 empty bands, 100 eV screening cutoff): 1.9 min on 16 vCPUs (AMD EPYC).", "Our DFT code, DD-RSH-CAM single point (42 atoms, 16 k-points): 2.3 min on 16 vCPUs (AMD EPYC).", "Our DFT code, DD-RSH-CAM's screened stand-in single point with band energies (42 atoms, 16 k-points, bands at 3 k-points): 4.9 min on 16 vCPUs (AMD EPYC).", "Our DFT code, r²SCAN single point (42 atoms, 20 k-points): 28 s on 4 vCPUs (Intel Xeon 6975P-C).", "Our DFT code, HSE06 single point with band energies (42 atoms, 16 k-points, bands at 3 k-points): 3.6 min on 16 vCPUs (AMD EPYC).", "Our DFT code, r²SCAN single point with band energies (42 atoms, 45 k-points, bands at 4 k-points): 58 s on 4 vCPUs (Intel Xeon 6975P-C).", "Our DFT code, r²SCAN DFPT Γ-point phonons, permittivity and Born charges with their ground state (42 atoms, 20 k-points, further k-points of its own for the field's response): 2.7 min on 16 vCPUs (AMD EPYC).", "pydefect, finite-size charge corrections, 32 runs: 2 to 3 s each on 4 vCPUs, summing to 69 s.", "Its runs, timed or not, include those on the perfect crystal, and the semilocal search for the defect's structures."]}}